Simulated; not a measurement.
{"formula": "Dy2Pd2Pb", "space_group": "P4/mbm", "property": "Bader charges", "method": {"name": "r²SCAN, with Bader's analysis of the density", "program": "our DFT code", "known_error": "In our tests on ten compounds of lanthanides with 4f in the core, our DFT code's charge on the lanthanide was 0.03 to 0.08 e higher than VASP's, and no other element's differed by more."}, "notes": ["A Bader charge is not an oxidation state: in a salt it's usually smaller, and in an alloy it also counts how the atoms share the space.", "Our own script averages the atoms' charges, and gives any maximum of the density on a bond between two like atoms of a non-metal or metalloid to those atoms.", "Electrons between the atoms, as in an electride, count as an atom's unless the density has a maximum there.", "The values leave out spin–orbit coupling.", "The remaining notes are on the crystal's structure and ground state.", "Dy is calculated as trivalent, with its 4f electrons held in the core, so their moment and levels are left out. Its PAW file is pslibrary's, regenerated with an added f projector that was set by agreement with VASP.", "The ground state's values with spin–orbit coupling are our DFT code's without it, plus the changes that VASP finds in r²SCAN, since our DFT code can't add it with our PAW files that hold 4f electrons in the core."], "structure": {"cell": {"a": 7.819, "c": 3.623}, "sites": [["Dy", "4g", 0.1722, 0.6722, 0], ["Pd", "4h", 0.3749, 0.8749, 0.5], ["Pb", "2b", 0, 0, 0.5]], "relaxed_in": "r²SCAN", "starting_structure": "a measured one from the Crystallography Open Database"}, "values": {"mean_charges_e": {"Dy": 1.58, "Pd": -1.25, "Pb": -0.66}, "mean_basin_volumes_Å3": {"Dy": 16.7, "Pd": 23.6, "Pb": 30.0}}, "ground_state": {"method": "r²SCAN", "program": "our DFT code", "energy_above_hull_meV_per_atom": 0, "magnetic_order_without_4f_moments": "none"}, "run_times": {"this_property": ["Our DFT code, r²SCAN single point with Bader charges (10 atoms, 400 k-points): 32 s on 4 vCPUs (AMD EPYC)."]}}